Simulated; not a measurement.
{"formula": "Co2TaGa", "space_group": "Fm-3m", "property": "optical response and colour of a metal", "method": {"name": "r²SCAN", "program": "dft", "known_error": "In our tests on 21 metals, its reflectance near 633 nm missed the measured one by 4 percentage points in the median, but by 19 to 28 in copper, TiN and AuAl₂, and in an earlier test by 38 in VN."}, "notes": ["The spectrum is that of independent particles, without local fields or spin–orbit coupling. The free electrons' damping isn't calculated, but taken as 0.1 eV. The transitions between bands are smeared by 0.1 eV, and their lifetimes, which would smooth peaks and dips, are left out.", "A reflectance is a flat surface's at normal incidence, and the colour is that of its mirror reflection in daylight. They and ε are means over polarisations. The film is free-standing and has that mean ε, and the sunlight is AM1.5G. The sphere is far smaller than the wavelength, and a value for a range is a mean over photon energy. The dip is the lowest clear local minimum from 390 to 750 nm, and its place is only rough.", "These are the figures of the magnetic order that is given, and can change much with that order. The plasma energy and colour can be far off if the moments are false.", "The lowest plasmon is taken as the first energy at which ε₁ rises through zero with an ε₂ under 2, or under 5 if that zero is sharp. The strongest peak of energy loss can lie far higher. Over 8 eV ε₁ often grazes zero, so the plasmon can be many eV wide, and another zero could have counted. Its energy hasn't been tested against measurement.", "The remaining notes are on the crystal's structure and ground state.", "r²SCAN can give a metal moments that are too large, or that the real one lacks, and can choose the wrong order."], "values": {"unscreened_plasma_energy_of_free_electrons_eV": 3.27, "lowest_plasmon_eV": 17.4, "interband_onset_eV": null, "reflectance_percent": {"450 nm": 53, "550 nm": 56, "633 nm": 46, "650 nm": 46}, "permittivity_at_633_nm": {"ε1": 24, "ε2": 11}, "dip_in_reflectance": {"wavelength_nm": 490, "reflectance_percent": 49}, "interband_ε2": {"0.5 eV": 9.6, "0.75 eV": 10, "1 eV": 11, "1.25 eV": 11, "1.5 eV": 9.8, "2 eV": 11, "3 eV": 30, "5 eV": 13}, "colour_CIELAB": {"L*": 77, "a*": -4, "b*": 0, "C*": 4}, "sunlight_absorbed_by_an_opaque_piece_percent": 53, "daylight_through_a_10_nm_film_percent": 17, "absorption_of_a_small_sphere_in_water_um2_per_um3": {"400 to 700 nm": 5.2, "700 to 1350 nm": 3.0}, "mean_interband_ε2_from_800_to_2500_nm": 10}, "structure": {"cell": {"a": 5.912}, "sites": [["Co", "8c", 0.25, 0.25, 0.25], ["Ta", "4a", 0, 0, 0], ["Ga", "4b", 0.5, 0.5, 0.5]], "relaxed_in": "r²SCAN", "starting_structure": "a measured one from the Crystallography Open Database"}, "ground_state": {"method": "r²SCAN", "program": "dft", "energy_above_hull_meV_per_atom": 0, "magnetic_order": "ferromagnetic"}, "notes_on_the_results": {"notes": ["The mean ε₁ first rises through zero at 0.62 eV, but with an ε₂ of 14 that is too damped to count as a plasmon. The lowest zero that is sharp, or has little loss, is the plasmon at 17.40 eV.", "Up to 8 eV, the mean ε₂ of the transitions between bands has local peaks of 29 at 2.3 eV, 34 at 3.2 eV and 9.1 at 7.2 eV. It is already over 1 at 0.3 eV, the lowest energy that is looked at, so no onset is given. A clear window, in which it stays under 1 just above the plasmon, is looked for only where the plasmon lies under 5 eV.", "Between 0.5 and 5 eV, a small sphere of it in water absorbs with its most prominent peak at 0.62 eV, where its cross-section for each volume is 4.6 μm² per μm³ and ε is −0.09 + 14i. By 5 eV that cross-section has risen further, to 42. The sphere's plasmon needs ε₁ near −3.5 and a small ε₂."]}, "run_times": {"this_property": ["r²SCAN single point with independent-particle optics (4 atoms, 16×16×16 k-mesh, 33 empty bands, spin-polarised): 5.3 min on 4 vCPUs (AMD EPYC)."]}}